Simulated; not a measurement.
{"formula": "HfGeO4", "space_group": "I4_1/a", "property": "core-level binding energy in X-ray photoemission", "of": {"line": "Hf 4f7/2"}, "method": {"name": "HSE06 without the valence electrons' spin–orbit coupling, with a core electron taken out of one atom in a supercell of 96 atoms, and the valence electrons relaxed (ΔSCF)", "program": "our DFT code", "known_error": "In our tests without moments, this calculation in HSE06 put 15 measured lines of elements past Ti too low by 0.4 to 2.8 eV, so only differences between one element's crystals should be set against measurements."}, "notes": ["The hole leaves the supercell charged. Our DFT code adds 0.47 eV for its periodic images, with the electrons' permittivity of 4.2 to 4.4 that it gives in r²SCAN.", "Counted from the valence band's top, an energy tells as much of that top as of the atom's charge, and a spectrum that is counted from the Fermi level would lie higher.", "The energies are the calculation's own, with no measured line to set their scale. In the supercell, our DFT code's search for a lower state of the electrons was off. Satellites, vibrations and surfaces are left out.", "The remaining notes are on the crystal's structure and ground state.", "The gap in r²SCAN is typically 20 to 30% too narrow, by our tests."], "structure": {"origin_choice": 2, "cell": {"a": 4.854, "c": 10.52}, "sites": [["Hf", "4a", 0, 0.25, 0.125], ["Ge", "4b", 0, 0.25, 0.625], ["O", "16f", 0.1725, 0.0183, 0.2933]], "relaxed_in": "r²SCAN", "starting_structure": "a measured one from the Crystallography Open Database"}, "values": {"binding_energy_from_the_valence_band_top_eV": 13.82, "counted_from": "the valence band's top"}, "ground_state": {"method": "r²SCAN", "program": "our DFT code", "energy_above_hull_meV_per_atom": 0, "magnetic_order": "none"}, "notes_on_the_results": {"notes": ["The same calculation in plain r²SCAN gives 15.14 eV. Part of that difference is the core's own, and alike in all of the element's crystals.", "The remaining notes are on the crystal's structure and ground state.", "An estimate puts this formula's other structure higher. It rests on a stored DFT result in VASP's r²SCAN+D4, shifted by a fit to the scale of our DFT code's r²SCAN. Only the shift depends on a structure that a learned potential relaxed."]}, "run_times": {"this_property": ["Our DFT code, HSE06 single point (12 atoms, 72 k-points): 9 s on 16 vCPUs (AMD EPYC).", "Our DFT code, r²SCAN DFPT permittivity and Born charges with their ground state (12 atoms, 75 k-points, 75-point k-mesh for the density and further k-points of its own for the field's response): 6 s on 16 vCPUs (AMD EPYC).", "pydefect, image-charge correction: 2 s on 4 vCPUs (Intel Xeon).", "Our DFT code, HSE06 ΔSCF core-level binding energy from a ground state and a spin-polarised core-hole run (96 atoms, 9 k-points): 25 min on 32 vCPUs (AMD EPYC).", "Our DFT code, r²SCAN single point (12 atoms, 72 k-points): 6 s on 4 vCPUs (AMD EPYC).", "Our DFT code, r²SCAN ΔSCF core-level binding energy from a ground state and a spin-polarised core-hole run (96 atoms, 9 k-points): 2.1 min on 16 vCPUs (AMD EPYC).", "Together these used 14 vCPU-hours."]}}